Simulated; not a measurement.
{"formula": "PdSnGe", "space_group": "F-43m", "property": "Bader charges", "method": {"name": "r²SCAN, with Bader's analysis of the density", "program": "our DFT code", "known_error": "In our tests on over 100 crystals, our DFT code's and VASP's mean charges of an element differed by 0.01 e in the median, and by about 0.3 e at most, in perchlorates, where our DFT code's match a calculation with all the electrons."}, "notes": ["A Bader charge is not an oxidation state: in a salt it's usually smaller, and in an alloy it also counts how the atoms share the space.", "Our own script averages the atoms' charges, and gives any maximum of the density on a bond between two like atoms of a non-metal or metalloid to those atoms.", "Electrons between the atoms, as in an electride, count as an atom's unless the density has a maximum there.", "The values leave out spin–orbit coupling."], "structure": {"cell": {"a": 6.26}, "sites": [["Pd", "4a", 0, 0, 0], ["Sn", "4c", 0.25, 0.25, 0.25], ["Ge", "4d", 0.75, 0.75, 0.75]], "relaxed_in": "r²SCAN", "starting_structure": "a calculated one from the Alexandria database"}, "values": {"mean_charges_e": {"Pd": -0.71, "Sn": 0.62, "Ge": 0.09}, "mean_basin_volumes_Å3": {"Pd": 19.9, "Sn": 21.5, "Ge": 20.0}}, "ground_state": {"method": "r²SCAN", "program": "our DFT code", "energy_above_hull_meV_per_atom": 124, "magnetic_order": "none"}, "run_times": {"this_property": ["Our DFT code, r²SCAN single point with Bader charges (3 atoms, 15×15×15 k-mesh): 10 s on 4 vCPUs (AMD EPYC)."]}}